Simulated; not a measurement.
{"formula": "Sr2GdCu2GaO7", "space_group": "Ima2", "property": "dielectric response", "method": {"name": "r²SCAN finite displacements for the vibrations and the Born charges, by forces and Berry phases, and HSE06 perturbation theory for the electronic permittivity, at 0 K, in its magnetic order and averaged over that order's domains", "program": "dft", "known_error": "In our tests of this method on magnetic insulators in which HSE06 gave a value, most of them with a U, the electronic permittivity was typically 5% from the measured one (12 crystals, whose mean errors reached 10%), and the static one typically 7% (15, many measured at room temperature, whose mean errors reached 21%)."}, "notes": ["Perturbation theory here doesn't take r²SCAN with spin, so the electronic permittivity is HSE06's, on the same structure.", "The indices and the reflectance, at normal incidence, hold well below the gap and above the vibrations, and the polarisability is by Clausius and Mossotti's relation. A single permittivity is a mean over directions, and the single index and the reflectance follow from the mean electronic permittivity. The principal indices are listed lowest first, and the birefringence is their spread.", "Tensors have x along a and y in the plane of a and b, and a Born tensor is that of the atom at its site's listed position, with a row for each direction of the field. An element's sites are numbered in the structure's order.", "The listed frequencies are harmonic, at Γ and transverse, with each degenerate set given once. Stability away from Γ wasn't calculated.", "The static permittivity is for a cell that keeps its shape, so it leaves out any part from a piezoelectric strain.", "The remaining notes are on the crystal's structure and ground state.", "r²SCAN can choose the wrong magnetic order, or give one to a crystal that really has none."], "caution": "Some of these results are doubtful; see the notes after them.", "values": {"static_permittivity": 13.9, "electronic_permittivity": 4.18, "ionic_permittivity": 9.74, "refractive_index": 2.04, "principal_refractive_indices": [1.949, 2.086, 2.096], "birefringence": 0.146, "reflectance_below_the_gap": 0.118, "electronic_polarisability_Å3_per_formula_unit": 20.8, "static_permittivity_tensor": [[11.9, 0, 0], [0, 13.6, 0], [0, 0, 16.2]], "electronic_permittivity_tensor": [[3.8, 0, 0], [0, 4.39, 0], [0, 0, 4.35]], "born_charges_e": [{"site": "Sr", "mean": 2.55, "tensor": [[2.74, -0.05, -0.06], [-0.1, 2.49, 0.02], [-0.09, 0.04, 2.42]]}, {"site": "Gd", "mean": 3.79, "tensor": [[3.42, 0.06, 0], [0.05, 4.01, 0], [0, 0, 3.95]]}, {"site": "Cu", "mean": 1.95, "tensor": [[1.09, -0.04, -0.03], [0.09, 2.47, -0.01], [-0.01, 0.01, 2.29]]}, {"site": "Ga", "mean": 2.7, "tensor": [[3.21, 0, 0], [0, 2.27, 0.04], [0, -0.23, 2.62]]}, {"site": "O1", "mean": -2.18, "tensor": [[-2.25, 0, 0], [0, -1.93, -0.4], [0, -0.43, -2.36]]}, {"site": "O2", "mean": -2.28, "tensor": [[-1.65, -0.02, 0.01], [-0.02, -2.68, -0.47], [0.01, -0.43, -2.49]]}, {"site": "O3", "mean": -2.17, "tensor": [[-1.56, -0.01, 0], [0, -2.49, -0.39], [-0.01, -0.48, -2.46]]}, {"site": "O4", "mean": -2.22, "tensor": [[-2.8, 0.35, -0.15], [0.41, -1.98, 0.06], [-0.15, 0.01, -1.88]]}], "infrared_active_frequencies_cm-1": [74, 76, 78, 105, 108, 111, 115, 126, 127, 132, 134, 141, 145, 147, 150, 154, 162, 168, 171, 171, 187, 189, 204, 210, 219, 236, 238, 243, 256, 256, 298, 299, 300, 311, 312, 322, 324, 327, 332, 346, 368, 387, 424, 433, 437, 441, 448, 466, 544, 586, 590, 590, 594, 610, 647, 657, 678], "permittivity_that_each_adds": [0.02, 0.12, 0.04, 0.0, 0.65, 0.36, 0.03, 0.02, 0.15, 0.01, 0.01, 0.15, 0.0, 0.01, 0.61, 0.07, 0.84, 0.16, 0.44, 0.42, 0.1, 0.45, 0.0, 0.04, 0.54, 0.0, 0.59, 0.0, 0.0, 0.51, 0.0, 0.18, 0.0, 0.0, 0.06, 0.03, 0.73, 0.01, 0.62, 0.67, 0.0, 0.13, 0.05, 0.0, 0.0, 0.0, 0.04, 0.02, 0.12, 0.0, 0.17, 0.15, 0.14, 0.09, 0.0, 0.16, 0.0], "other_optical_frequencies_cm-1": [83, 125, 126, 134, 141, 147, 161, 196, 240, 264, 300, 313, 378, 405, 514, 586, 603, 638], "highest_polar_longitudinal_frequency_cm-1": 714}, "structure": {"cell": {"a": 22.939, "b": 5.489, "c": 5.39}, "sites": [["Sr", "8c", 0.1514, 0.0159, 0], ["Gd", "4a", 0, 0, -0.0029], ["Cu", "8c", 0.0727, 0.5008, -0.0031], ["Ga", "4b", 0.25, 0.57, 0.0386], ["O", "4b", 0.25, 0.6194, 0.3872], ["O", "8c", 0.0635, 0.2477, 0.7489], ["O", "8c", 0.066, 0.7511, 0.2455], ["O", "8c", 0.1764, 0.0432, 0.4747]], "relaxed_in": "r²SCAN", "starting_structure": "a calculated one from the Open Quantum Materials Database"}, "ground_state": {"method": "r²SCAN", "program": "dft", "energy_above_hull_meV_per_atom": 0, "magnetic_order": "antiferromagnetic", "kind_of_order_is_decided_in_this_method": false}, "notes_on_the_results": {"notes": ["Of the 9.74 that the ions add to the mean permittivity, 0.84 comes from the vibration at 162 cm⁻¹ (kinetic energy 42% Cu, 27% Gd and 21% O). The lowest vibration that adds 0.1 or more is at 76 cm⁻¹ (39% Gd, 24% Ga, 16% O and 16% Sr), and adds 0.12. The polar vibrations' mean frequency, weighted by what each adds and taken over inverse squares, is 179 cm⁻¹.", "The lowest optical vibration's kinetic energy is 43% Gd, 25% Sr, 16% Ga and 11% O, and the highest one's 99% O.", "Where the gap without exact exchange is narrow or closed, as it is here, HSE06's electronic permittivity can be far off.", "Whether it has a gap depends on its magnetic state, since it is a metal in at least one other that was tried.", "For comparison, the crystal was relaxed again and calculated wholly in PBEsol, with a U of 7 eV on Cu. Its volume there is 0.8% smaller. Its gap on the k-mesh is then 0.85 eV. That gives a mean electronic permittivity of 5.79 and a static one of 16.5, with the lowest vibration at 72 cm⁻¹. That relaxation, and any run in PBEsol with phonons or Berry phases, count in this record's times, but not in its values.", "The remaining notes are on the crystal's structure and ground state.", "The magnetic order is undecided, since the lowest states are too close to rank with confidence.", "Without a U, the gap in r²SCAN of a compound with moments on an open d shell can be several times too narrow."]}, "run_times": {"this_property": ["r²SCAN finite-difference Γ-point phonons with their ground state (26 atoms, 64 k-points, spin-polarised): 62 min on 16 vCPUs (Intel Xeon).", "r²SCAN single point with Berry-phase polarisation, 79 runs (26 atoms, 7×7×7 k-mesh, spin-polarised): 2.8 to 10 min each on 16 vCPUs (Intel Xeon), summing to 7.0 h.", "HSE06 single point (26 atoms, 25 k-points, spin-polarised): 2.2 min on 16 vCPUs (Intel Xeon).", "HSE06 DFPT permittivity and Born charges with their ground state (26 atoms, 25 k-points, further k-points of its own for the field's response, spin-polarised): 27 min on 32 vCPUs (Intel Xeon).", "PBEsol+U single point, 2 runs (26 atoms, 25 k-points, spin-polarised): 70 to 88 s each on 4 vCPUs (Intel Xeon).", "PBEsol+U single point, 2 runs (26 atoms, spin-polarised): 2.0 min (147 k-points) and 2.2 min (192 k-points) on 16 vCPUs (Intel Xeon).", "PBEsol+U search for the lowest filling of the orbitals (26 atoms, 9 k-points, spin-polarised, light settings): 45 s on 4 vCPUs (Intel Xeon).", "PBEsol+U relaxation, 2 runs (26 atoms, spin-polarised): 39 s (25 k-points, 8 steps) and 43 s (64 k-points, 2 steps) on 16 vCPUs (Intel Xeon).", "PBEsol+U single point with band energies, 3 runs (26 atoms, 147 k-points, spin-polarised): from 1.9 min (bands at 75 k-points) to 4.3 min (bands at 246 k-points) on 16 vCPUs (Intel Xeon), summing to 8.8 min.", "PBEsol+U DFPT Γ-point phonons, permittivity and Born charges with their ground state (26 atoms, 64 k-points, further k-points of its own for the field's response, spin-polarised): 41 min on 16 vCPUs (Intel Xeon).", "Together these used 159 vCPU-hours."]}}